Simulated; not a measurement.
{"formula": "MgBr2", "space_group": "P-3m1", "property": "relaxed structure and ground state", "method": {"name": "BEEF-vdW", "program": "VASP 6.6.1", "in_general": "The crystal is relaxed with density functional theory in VASP, a plane-wave PAW code, using BEEF-vdW, a nonlocal van der Waals functional that was trained on molecules, solids and surfaces, with spin. DFT starts from a learned potential's guess (PET-MAD or PET-OMat) where that lies near the starting structure, and from the starting structure too where the guess goes far. A few collinear magnetic orders are tried wherever a moment survives, and the relaxation keeps the starting symmetry unless such an order lowers it. All this is at 0 K, for perfectly ordered crystals, without zero-point energy, spin–orbit coupling or a Hubbard U. VASP gives the energies, forces and stresses, and our own optimiser moves the atoms and the cell, with the stress corrected for the finite cutoff."}, "values": {"volume_Å3_per_atom": 29.33, "density_g_per_cm3": 3.47, "formation_energy_eV_per_atom": -1.536, "band_gap_eV": 4.41, "least_direct_gap_eV": 4.41, "magnetic_order": "none"}, "structure": {"cell": {"a": 3.914, "c": 6.631}, "sites": [["Mg", "1a", 0, 0, 0], ["Br", "2d", "1/3", "2/3", 0.2278]], "relaxed_in": "BEEF-vdW", "starting_structure": "a calculated one from the Materials Project", "before_relaxation": {"space_group": "P-3m1", "cell": {"a": 3.857, "c": 6.402}, "sites": [["Mg", "1a", 0, 0, 0], ["Br", "2d", "1/3", "2/3", 0.2335]]}}, "measured": ["Measured at an unlisted temperature: a = 3.810 Å and c = 6.260 Å (Wyckoff, Crystal Structures, volume 1, 1963; COD 9009107). The relaxed volume is 11.8% larger. Only the cell is compared, since that entry's coordinates are uncertain."], "notes_on_the_results": {"notes": ["Relaxed MgBr₂: space group P-3m1, 3 atoms in the primitive cell, 29.33 Å³ per atom, 3.47 g/cm³", "Neighbours: Mg has 6 Br at 2.72 Å [MgBr₆ octahedron]. Br has 3 Mg at 2.72 Å. The shortest Mg–Mg distance is 3.91 Å.", "The strongest bonds, judged by their lengths, form layers, and the shortest contact between those is Br–Br at 4.26 Å.", "Formation energy: −1.536 eV per atom, from hcp Mg (space group P6_3/mmc) and solid Br₂ (space group Cmce).", "Magnetism: no moments survive from a start with parallel spins.", "Band gap (BEEF-vdW): 4.41 eV, direct, at Γ."]}, "run_times": {"this_calculation": ["VASP, BEEF-vdW single point (3 atoms, 75 k-points, spin-polarised, light settings): 40 s on 16 vCPUs (AMD EPYC).", "The learned potential PET-OMat, finite-difference Hessian to precondition DFT's relaxation, 2 runs (3 atoms): 10 s each on 4 vCPUs (AMD EPYC).", "VASP, BEEF-vdW relaxation, 2 runs (3 atoms, 3 steps): 27 s (75 k-points) and 70 s (288 k-points) on 16 vCPUs (AMD EPYC).", "VASP, BEEF-vdW single point with band energies, 2 runs (3 atoms, 144 k-points): 15 s (bands at 4 k-points) and 24 s (bands at 103 k-points) on 16 vCPUs (AMD EPYC).", "Together these used 48 vCPU-minutes."]}}